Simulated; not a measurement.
{"formula": "Y4In2O", "space_group": "I4/mmm", "property": "optical response and colour of a metal", "method": {"name": "r²SCAN", "program": "dft", "known_error": "In our tests on 21 metals, its reflectance near 633 nm missed the measured one by 4 percentage points in the median, but by 19 to 28 in copper, TiN and AuAl₂, and in an earlier test by 38 in VN."}, "notes": ["The spectrum is that of independent particles, without local fields or spin–orbit coupling. The free electrons' damping isn't calculated, but taken as 0.1 eV. The transitions between bands are smeared by 0.1 eV, and their lifetimes, which would smooth peaks and dips, are left out.", "A reflectance is a flat surface's at normal incidence, and the colour is that of its mirror reflection in daylight. They and ε are means over polarisations. The film is free-standing and has that mean ε, and the sunlight is AM1.5G. The sphere is far smaller than the wavelength, and a value for a range is a mean over photon energy. The dip is the lowest clear local minimum from 390 to 750 nm, and its place is only rough."], "caution": "Some of these results are doubtful; see the notes after them.", "values": {"unscreened_plasma_energy_of_free_electrons_eV": null, "polarisation_of_plasmon_and_onset": "none, as they are those of the mean ε", "lowest_plasmon_eV": null, "interband_onset_eV": null, "reflectance_percent": {"450 nm": 44, "550 nm": 44, "633 nm": 51, "650 nm": 50}, "permittivity_at_633_nm": {"ε1": -2.1, "ε2": 14}, "dip_in_reflectance": {"wavelength_nm": 400, "reflectance_percent": 33}, "interband_ε2": {"0.5 eV": 19, "0.75 eV": 32, "1 eV": 34, "1.25 eV": 35, "1.5 eV": 24, "2 eV": 13, "3 eV": 6.9, "5 eV": 6.9}, "plasmonic_quality_−ε1/ε2_at_633_nm": 0.15, "colour_CIELAB": {"L*": 73, "a*": 6, "b*": 3, "C*": 6}, "sunlight_absorbed_by_an_opaque_piece_percent": 48, "daylight_through_a_10_nm_film_percent": 39, "width_of_hyperbolic_range_eV": 0.0, "absorption_of_a_small_sphere_in_water_um2_per_um3": {"400 to 700 nm": 24, "700 to 1350 nm": 5.7}, "mean_interband_ε2_from_800_to_2500_nm": 31}, "structure": {"cell": {"a": 4.631, "c": 16.449}, "sites": [["Y", "4c", 0, 0.5, 0], ["Y", "4e", 0, 0, 0.1691], ["In", "4e", 0, 0, 0.3619], ["O", "2a", 0, 0, 0]], "relaxed_in": "r²SCAN", "starting_structure": "a calculated one from the Alexandria database"}, "ground_state": {"method": "r²SCAN", "program": "dft", "energy_above_hull_meV_per_atom": 49, "magnetic_order": "none"}, "notes_on_the_results": {"notes": ["In this method it is a semimetal, whose few free carriers depend on how the Fermi level is smeared. Their plasma energy comes out about 1.4 eV (1.4 across c and 1.5 along c), which is too rough to count as a value, and the plasmon gets none either.", "Up to 8 eV, the mean ε₂ of the transitions between bands has local peaks of 34 at 1.2 eV, 9.4 at 3.5 eV and 7.9 at 5.6 eV. It is already over 1 at 0.3 eV, the lowest energy that is looked at, so no onset is given.", "At 633 nm, depending on the polarisation, it reflects 49% across c and 54% along c, a contrast of 5 points.", "Between 0.5 and 5 eV, a small sphere of it in water absorbs with its most prominent peak at 4.28 eV, where its cross-section for each volume is 54 μm² per μm³ and ε is −0.90 + 6.4i for the polarisation that absorbs most. The sphere's plasmon needs ε₁ near −3.5 and a small ε₂.", "From 4.66 eV to 5.40 eV, ε₁ is negative for one polarisation and positive for another, and that is the widest of several such stretches. But to count as hyperbolic it has to be larger in size than ε₂ in both, and no such range is 0.05 eV wide. Within that stretch it comes nearest at 5.24 eV, where ε is −1.3 + 5.6i across c and 2.5 + 6.8i along c.", "The remaining notes are on the crystal's structure and ground state.", "Another structure of this formula, one from Alexandria in space group P2_1/m, lies 9 meV per atom below the crystal.", "The ground state's bands, in r²SCAN, touch or overlap only slightly, and that functional can close a real gap."]}, "run_times": {"this_property": ["r²SCAN single point with independent-particle optics (7 atoms, 400 k-points, 70 empty bands): 10 min on 4 vCPUs (AMD EPYC)."]}}